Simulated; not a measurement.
{"film": "amorphous In–Ga–Zn oxide (In:Ga:Zn = 5:1:3)", "defect": "two H in an oxygen vacancy", "method": "Plane-wave PAW DFT in VASP 6.6.1, with the potentials In_d, Ga_d_GW, Zn, O and H, at 450 eV, in a periodic amorphous cell of about 72 metal atoms, made self-consistent at the one k-point (¼, ¼, ¼). Each run begins with a rough one in PBEsol, which in a charged cell gives a BRMIX warning, as it starts from neutral atoms. Every run is a single point at a structure that r²SCAN relaxed in our DFT code, in a cell that a learned potential had quenched. A defect's structure is a minimum from a search about one site. It needn't be the lowest there, nor its charge the stable one. The cell has one defect for about 100 O, and a uniform background cancels any charge. Its O are matched to the perfect film's by the least movement, which also names any vacant site, and a distance from the defect is from the nearest of that site and its H. r²SCAN and LAK are meta-GGAs, and HSE06 is a screened hybrid. A shift is a core electron's binding energy, as XPS sees it, less its element's mean in the perfect cell. An initial-state shift has no hole, and is that of the depth of r²SCAN's 1s level, for the metals too. A shift with the hole comes from the cost in total energy of taking an electron from one atom's O 1s, In 3d, Ga 2p or Zn 2p shell and out of the cell, while the valence electrons relax, without spin, and the atoms and the other core electrons are held. That cost less the 1s level's depth is set against its mean over eight O, or two atoms of that metal, drawn at random from the perfect cell, and the difference is added to the initial-state shift. A defect's cell is aligned with the perfect one on the levels of the half of the atoms that lie furthest from the defect. The atoms described are any hydroxyl's O, the nearest metal to any H on metal and, where electrons are trapped, the nearby metal or pair of metals whose spheres gain most s electrons in r²SCAN. Beside an H, those must also match the metals that hold the electrons in our DFT code. If that leaves no O or no metal, the most changed one is added, which is that within 4 Å whose 1s level the defect moves most, up or down. In, Ga and Zn count as bonded to O within 2.65, 2.35 and 2.5 Å, and to H within 2.45, 2.2 and 2.25, and H to O within 1.3.", "film's_making": "The film is modelled by 6 cubic, periodic and stoichiometric cells of 168 atoms, with no surface and no hydrogen of their own. A learned potential cooled each from a melt, at 10 K/ps from 1,900 to 700 K, at no pressure. 2 more of this film's cells were dropped for beginning to crystallise. r²SCAN relaxed the cells to zero pressure, though a cube keeps a shear stress of about 1 GPa, and aged them: it put a vacancy (neutral, and +2) or a proton at each O, or a hydride beside each metal atom, relaxed, undid that and relaxed again, and kept any form that was over 0.04 eV lower with no O–O or metal–metal bond. A wider search can still find lower ones. A sputtered or ALD film isn't made so, and its structure may differ.", "known_errors": "An initial-state shift can have the wrong sign beside a defect: in our first 450 or so defects, r²SCAN's hole added 0.4 to 1.0 eV at a hydroxyl, and took 0.3 to 1.0 eV from a metal with trapped electrons, 0.2 ± 0.1 from a hydride's metal and 0.1 ± 0.2 from an O beside a vacancy. Beside a charged defect that was alone, with no free carriers, the shifts would be roughly 0.2 eV higher for each positive charge and lower for each negative one, which can be 100% of them, and that isn't added. The few drawn atoms leave the zero of the shifts with a hole unsure by about 0.04 eV, or 8% of a shift of 0.5 eV. In five defects' cells, a cutoff of 600 eV or four k-points moved r²SCAN's shifts by at most 0.01 eV, or 2% of their mean size. Between gases, such shifts were within about 5% of those of PySCF with all electrons, though each metal had only two or three gases. No larger cell was tried, and no second code has repeated a film.", "lab_check": "Against hydroxyls' measured O 1s shifts in eight crystalline hydroxides and oxyhydroxides, r²SCAN's were 14% (0.16 eV) off on average, mostly too small, which passes our bar of 25%. LAK's and HSE06's were 12% off. In amorphous InGaZnO₄, ZnGa₂O₄ and ZnAl₂O₄, seven separations of O 1s from a metal's line, less the same in that metal's own oxide, were 92% (0.23 eV) off in r²SCAN, which misses that bar, though the sources themselves scatter by 0.1 to 0.3 eV. The shifts of metal–metal bonds in GaSe and InSe had the right sign and were 33% too small, but are too few for a test. No shift at a vacancy or a hydride was checked.", "series": "XPS shifts: pairs of H in oxygen vacancies in amorphous In–Ga–Zn oxide (In:Ga:Zn = 5:1:3)", "cell": {"name": "cell 3, site 164", "atoms_with_no_defect": "In40 Ga8 Zn24 O96", "side_Å": 12.96, "film's_density_g/cm³": 6.31}, "charge": "+2", "hydrogen_is": "one H on metal and a hydroxyl", "metals_about_the_vacant_site_in_the_perfect_film": "In3Ga", "atoms_within_4_Å_of_the_defect_or_described_below,_by_their_numbers_in_this_cell,_xyz_in_Å": "the vacant site: -0.15 -0.04 -0.04; H 167: 0.00 0.00 0.00; H 168: 1.53 -3.94 0.65; O 146: 1.91 -3.04 0.57; Ga 45: 0.77 0.62 -1.42; O 157: 0.54 -5.54 0.43; In 5: 0.36 -1.70 1.41; In 21: -1.38 1.14 1.51; In 17: -1.91 -1.13 -1.15; Zn 53: 2.15 -2.88 -1.50; O 165: -0.67 -0.01 -2.50; Zn 64: 3.01 -2.73 2.33; O 131: -2.70 0.55 -0.10; O 72: -1.55 -0.92 2.02; Zn 63: -0.48 -4.35 -1.04; O 148: 2.57 -4.42 3.06; O 90: 1.92 -0.41 1.82; O 123: 2.21 1.43 -0.49; O 132: -0.82 -2.65 -0.10; O 100: 2.08 -0.90 -1.67; In 36: -0.13 -5.43 2.37; O 140: -0.07 2.65 1.00; O 120: -0.28 -3.27 2.76; Ga 43: 1.92 6.15 0.25; O 96: 0.91 -4.13 -2.39; O 129: 0.19 2.41 -2.09; O 158: 2.78 -6.22 -1.25; In 39: 3.32 -0.28 0.07; O 92: 4.08 -3.11 -1.59; O 117: 3.01 6.05 1.74; O 164: 5.04 -4.58 0.74; In 2: 4.46 -5.16 -1.13; O 136: 4.35 -1.67 1.29; In 10: 2.10 2.91 0.88; In 27: 4.38 -5.37 2.56; Zn 69: -1.62 1.84 -3.01; Zn 62: -0.30 3.76 -0.81; O 111: -3.44 -2.11 0.20; Zn 52: 1.60 -6.01 -2.72", "atoms": [{"line": "O 1s of atom 146", "is": "a hydroxyl's O", "neighbours_(and_how_many_O_each_metal_has)": "Zn at 2.09 Å (4 O), Zn at 2.10 Å (4 O), In at 2.21 Å (5 O); H at 0.983 Å", "from_the_defect_Å": 0.98, "in_the_perfect_film": "Zn at 1.99 Å (4 O), Zn at 1.99 Å (4 O), In at 2.09 Å (6 O), In at 2.26 Å (6 O)", "moved_from_there_Å": 0.66, "initial-state_shift_in_r²SCAN_eV": 0.95, "of_which_the_change_from_the_perfect_film_eV": 1.14, "shift_with_the_hole_eV": {"r²SCAN": 1.59, "LAK": 1.75, "HSE06": 1.61}}, {"line": "Ga 2p of atom 45", "is": "the nearest metal to an H on metal", "neighbours": "O at 1.89, 1.91, 2.00 and 2.03 Å; H at 1.73 Å; nearest metal In at 3.08 Å", "from_the_defect_Å": 1.73, "in_the_perfect_film": "O at 1.88, 1.93, 1.93, 1.98 and 2.01 Å; nearest metal In at 3.08 Å", "moved_from_there_Å": 0.13, "initial-state_shift_in_r²SCAN_eV": 0.64, "of_which_the_change_from_the_perfect_film_eV": 0.58, "shift_with_the_hole_eV": {"r²SCAN": 0.4, "LAK": 0.42, "HSE06": 0.43}}], "other_atoms_within_4_Å": {"columns": "the atom (and its neighbours), its distance from the defect in Å, its initial-state shift in r²SCAN, and the change in that from the perfect film, in eV", "rows": ["O 157 (InGaZn) 1.89 0.62 0.16", "In 5 (5 O and 1 H, was 6 O) 2.24 0.54 0.60", "In 21 (5 O and 1 H, was 5 O) 2.30 0.57 0.41", "In 17 (5 O, was 6 O) 2.35 0.49 0.26", "Zn 53 (4 O) 2.47 0.31 0.29", "O 165 (InGaZn2) 2.52 0.29 0.38", "Zn 64 (4 O) 2.55 0.48 0.17", "O 131 (In3Zn) 2.62 0.09 0.28", "O 72 (In3Zn) 2.64 0.25 0.32", "Zn 63 (4 O) 2.66 0.50 0.23", "O 148 (In2Zn) 2.67 -0.18 -0.12", "O 90 (In2Ga) 2.67 0.50 0.55", "O 123 (In2Ga) 2.68 -0.12 0.17", "O 132 (In3Zn) 2.69 0.37 0.53", "O 100 (In2GaZn) 2.82 0.53 0.49", "In 36 (5 O) 2.82 0.28 -0.05", "O 140 (In2Zn2) 2.83 0.15 0.15", "O 120 (In4) 2.87 0.38 0.14", "Ga 43 (4 O) 2.92 0.03 0.04", "O 96 (InZn3) 3.10 0.57 0.07", "O 129 (InGaZn2) 3.20 0.53 0.15", "O 158 (InGaZn) 3.21 0.17 0.04", "In 39 (5 O, was 6 O) 3.33 0.34 0.27", "O 92 (In2Zn) 3.49 -0.12 0.17", "O 117 (InGa2) 3.49 -0.02 -0.02", "O 164 (In4, was In3) 3.57 0.01 0.02", "In 2 (5 O) 3.64 -0.15 -0.03", "O 136 (In3Zn) 3.68 0.30 0.39", "In 10 (5 O) 3.70 -0.12 -0.04", "In 27 (6 O) 3.72 -0.10 -0.07", "Zn 69 (5 O) 3.82 -0.02 0.10", "Zn 62 (4 O) 3.85 0.33 0.10", "O 111 (In4) 3.89 0.33 0.23", "Zn 52 (4 O) 3.95 0.19 0.01"]}, "initial-state_shifts_in_r²SCAN_of_the_cell's_94_O_other_than_a_hydroxyl's": {"mean_change_from_the_perfect_film_of_the_19_within_4_Å_eV": 0.22, "greatest_eV": {"here": 0.79, "at_the_same_sites_in_the_perfect_film": 0.79}, "number_over_+0.8_eV": {"here": 0, "at_the_same_sites_in_the_perfect_film": 0}}, "rough_addition_to_the_shifts_beside_the_defect_if_it_were_alone,_with_no_background_or_free_carriers,_as_a_point_charge_in_the_film's_calculated_static_permittivity_eV": 0.37, "mean_seconds_for_one_hole_on_16_vCPUs,_with_the_last_two_starting_from_r²SCAN's_orbitals": {"the start in PBEsol": 270, "r²SCAN": 486, "LAK": 574, "HSE06": 2669}, "run_times": ["r²SCAN ground state, with core levels and field gradients, in VASP, 2 runs (168 to 169 atoms): 543 to 769 s each on 16 vCPUs (Intel Xeon).", "single points with a core hole in r²SCAN, then LAK, then HSE06, in VASP, 2 runs (169 atoms): 3,551 to 4,450 s each on 16 vCPUs (AMD EPYC).", "LAK ground state, with core levels and field gradients, in VASP (169 atoms): 653 s on 16 vCPUs (Intel Xeon).", "HSE06 ground state, with core levels and field gradients, in VASP (169 atoms): 3,884 s on 16 vCPUs (Intel Xeon)."]}